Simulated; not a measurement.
{"formula": "Li4Ba", "space_group": "P6_3/mmc", "property": "electron–phonon coupling and superconductivity", "method": {"name": "Harmonic phonons and their coupling to the electrons by linear response in r²SCAN, without spin–orbit coupling, and then the isotropic Eliashberg equations, with an assumed μ* of 0.13, the conventional value (arXiv:cond-mat/9604124), which we take at the phonons' root mean square energy", "program": "dft", "known_error": "In our tests on 39 superconductors it gave 0.3 to 5.5 times the measured transition temperature, and typically 1.3 times, on 20 its λ was typically 1.5 times the value inferred from experiment, and a few metals that hardly superconduct, or don't, got transitions of up to 12 K."}, "notes": ["The mesh of phonons stands for a supercell 18 Å wide. The electrons' smearing of 0.4 eV, with which the phonons were calculated, can hide a weak charge-density wave. For the sums over the Fermi surface, the phonons and their coupling were interpolated onto a much denser mesh.", "A transition temperature of zero means that none was found down to 0.1 K."], "structure": {"cell": {"a": 10.892, "c": 8.993}, "sites": [["Li", "2a", 0, 0, 0], ["Li", "4f", "1/3", "2/3", 0.0858], ["Li", "6h", 0.9008, 0.8016, 0.25], ["Li", "12k", 0.163, 0.326, 0.0664], ["Ba", "6h", 0.5277, 0.0554, 0.25]], "relaxed_in": "r²SCAN", "starting_structure": "a measured one from the Crystallography Open Database"}, "values": {"electron_phonon_coupling_lambda": 0.31, "lambda_by_the_element_that_moves": {"Li": 0.19, "Ba": 0.12}, "three_lowest_branches_share_of_lambda_percent": 12, "most_strongly_coupled_share_of_the_zone_that_gives_half_of_lambda_percent": 48, "superconducting_temperature_K": 0.0, "superconducting_temperature_at_other_mu_star_K": {"0.10": 0, "0.16": 0}, "superconducting_temperature_anisotropic_K": 0.0, "sommerfeld_coefficient_with_phonon_enhancement_mJ_per_K2_per_mol_of_formula_units": 9.1, "states_of_both_spins_at_fermi_level_per_eV_per_atom": 0.59, "plasma_energy_eV": 2.7, "root_mean_square_fermi_speed_1e6_m_per_s": 0.38, "coupling_weighted_logarithmic_mean_phonon_energy_meV": 12, "coupling_weighted_root_mean_square_phonon_energy_meV": 20, "lambda_times_mean_square_phonon_energy_meV2": 120, "phonon_energy_below_which_half_of_lambda_lies_meV": 17, "highest_phonon_energy_meV": 44}, "ground_state": {"method": "r²SCAN", "program": "dft", "energy_above_hull_meV_per_atom": 0, "magnetic_order": "none"}, "notes_on_the_results": {"notes": ["With an eighth of the points on the mesh for the Fermi surface, λ comes out within 1%. The full mesh's density of states is within 3% of the converged one. The phonons' own mesh wasn't refined."]}, "run_times": {"this_property": ["r²SCAN single point (30 atoms, 3×3×3 k-mesh): 14 s on 4 vCPUs (AMD EPYC).", "r²SCAN relaxation, 2 runs (30 atoms, 4 steps): 19 s (80 k-points) and 21 s (150 k-points) on 16 vCPUs (AMD EPYC).", "r²SCAN DFPT electron–phonon coupling with its ground state, Boltzmann resistivity and Eliashberg equations (30 atoms, 4×4×4 k-mesh, 2×2×2 q-mesh, 10×10×10 fine k- and q-mesh): 59 min on 60 vCPUs (Intel Xeon).", "Together these used 59 vCPU-hours."]}}